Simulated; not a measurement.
{"formula": "K4Nb6O17", "space_group": "Pnma", "property": "the optical frequencies, with the atoms that move in each", "method": {"name": "lattice dynamics at Γ, starting from the crystal as relaxed in MS2", "program": "VASP 6.6.1", "run_in": "MS2", "as_run": ["VASP calculated the vibrations at Γ from displacements in MS2, for the relaxed crystal."], "in_general": "The harmonic frequencies at the zone centre of the primitive cell are calculated in the ground state's own method and magnetic order, for a metal or an insulator. They leave out the longitudinal shift, anharmonicity and the rest of the zone, so they can't show that a crystal is stable. Against 15 or more crystals' measurements, r²SCAN's and HSE06's highest frequency was typically 2 or 3% off, more if soft. Our DFT code gives the force constants, or VASP the forces on displaced atoms, from which our own scripts take them. The scripts impose the crystal's symmetry and the acoustic sum rule, and find the modes."}, "notes": ["VASP calculated the vibrations at Γ from displacements in MS2, for the relaxed crystal."], "caution": "Some of these results are doubtful; see the notes after them.", "values": {"lowest_optical_vibration_at_Γ_in_cm⁻¹": 19, "highest_vibration_at_Γ_without_the_longitudinal_shift_in_cm⁻¹": 914}, "structure": {"cell": {"a": 33.155, "b": 7.832, "c": 6.486}, "sites": [["K", "4c", 0.0185, 0.25, 0.2256], ["K", "4c", 0.0837, 0.25, 0.6647], ["K", "4c", 0.2175, 0.25, 0.3445], ["K", "4c", 0.2814, 0.25, 0.8451], ["Nb", "4c", 0.4048, 0.25, 0.3551], ["Nb", "4c", 0.451, 0.25, 0.8107], ["Nb", "8d", 0.1257, 0.007, 0.2323], ["Nb", "8d", 0.1746, 0.0027, 0.7896], ["O", "4c", 0.0032, 0.25, 0.6314], ["O", "4c", 0.1199, 0.25, 0.2083], ["O", "4c", 0.169, 0.25, 0.7717], ["O", "4c", 0.3424, 0.25, 0.2796], ["O", "4c", 0.3807, 0.25, 0.6926], ["O", "4c", 0.429, 0.25, 0.1024], ["O", "4c", 0.4544, 0.25, 0.5071], ["O", "8d", 0.0679, 0.5113, 0.3026], ["O", "8d", 0.1088, 0.5123, 0.9072], ["O", "8d", 0.1485, 0.0033, 0.4926], ["O", "8d", 0.1792, 0.5025, 0.0881], ["O", "8d", 0.2252, 0.5234, 0.7057]], "relaxed_in": "MS2", "starting_structure": "a measured one from the Crystallography Open Database"}, "notes_on_the_results": {"notes": ["Optical vibrations at Γ in cm⁻¹, each with the element that has the largest share of its kinetic energy: 19 (58% Nb), 19 (59% Nb), 22 (60% Nb), 22 (59% Nb), 28 (62% Nb), 32 (64% Nb), 38 (58% Nb), 43 (60% Nb), 56 (56% Nb), 67 (84% K), 68 (95% K), 68 (97% K), 68 (56% K), 68 (52% Nb), 69 (60% K), 69 (75% K), 70 (61% Nb), 71 (48% Nb), 72 (46% Nb), 73 (68% K), 75 (70% K), 79 (77% Nb), 79 (73% Nb), 79 (77% K), 81 (77% Nb), 81 (76% Nb), 82 (64% K), 83 (52% K), 83 (80% K), 84 (44% K), 88 (59% K), 91 (53% K), 92 (56% K), 92 (75% K), 92 (52% K), 93 (81% K), 93 (81% K), 93 (78% K), 94 (91% K), 95 (61% Nb), 95 (51% Nb), 96 (58% Nb), 96 (78% K), 96 (57% Nb), 97 (76% K), 98 (83% K), 101 (91% K), 101 (83% K), 102 (85% K), 105 (60% K), 107 (65% K), 107 (57% K), 107 (83% K), 108 (83% K), 108 (81% K), 109 (48% K), 109 (81% K), 109 (73% K), 110 (76% K), 113 (48% O), 114 (70% O), 114 (80% K), 114 (81% K), 114 (61% O), 115 (70% O), 119 (57% K), 120 (80% K), 120 (79% K), 123 (53% O), 127 (67% K), 132 (58% Nb), 132 (59% Nb), 133 (53% Nb), 133 (52% Nb), 136 (52% K), 137 (41% O), 138 (53% O), 140 (43% O), 142 (53% O), 142 (76% K), 142 (40% K), 143 (48% K), 144 (57% K), 147 (53% O), 149 (50% K), 154 (62% O), 154 (60% O), 155 (62% O), 156 (59% O), 158 (55% O), 158 (45% O), 161 (57% O), 161 (48% O), 163 (42% O), 164 (59% O), 164 (45% O), 169 (43% O), 170 (84% O), 170 (74% O), 171 (85% O), 172 (76% O), 179 (76% O), 182 (70% O), 183 (73% O), 184 (72% O), 185 (64% O), 187 (61% O), 189 (78% O), 190 (81% O), 190 (61% O), 191 (59% O), 191 (79% O), 192 (83% O), 194 (78% O), 198 (71% O), 199 (84% O), 200 (84% O), 207 (57% O), 207 (59% O), 209 (50% O), 210 (53% O), 212 (60% O), 212 (52% O), 212 (61% O), 212 (57% O), 213 (53% O), 213 (70% Nb), 214 (67% Nb), 215 (66% Nb), 215 (64% Nb), 215 (52% O), 215 (54% Nb), 217 (68% O), 217 (49% Nb), 220 (72% O), 221 (69% O), 223 (72% O), 225 (86% O), 225 (86% O), 229 (86% O), 229 (84% O), 235 (84% O), 237 (79% O), 242 (61% O), 244 (72% O), 244 (57% O), 244 (75% O), 245 (73% O), 245 (74% O), 247 (59% O), 249 (55% O), 249 (84% O), 250 (84% O), 263 (68% O), 263 (66% O), 263 (58% O), 263 (62% O), 263 (54% O), 263 (68% O), 264 (70% O), 264 (55% O), 266 (74% O), 266 (71% O), 268 (78% O), 268 (79% O), 273 (87% O), 273 (87% O), 273 (87% O), 274 (87% O), 282 (76% O), 283 (78% O), 284 (77% O), 284 (78% O), 288 (82% O), 289 (80% O), 290 (85% O), 290 (80% O), 297 (66% O), 298 (71% O), 298 (67% O), 298 (69% O), 307 (84% O), 307 (85% O), 308 (86% O), 309 (87% O), 310 (94% O), 310 (94% O), 311 (94% O), 311 (94% O), 314 (80% O), 314 (80% O), 316 (75% O), 316 (75% O), 329 (75% O), 330 (75% O), 330 (76% O), 330 (75% O), 343 (88% O), 343 (87% O), 343 (86% O), 343 (89% O), 362 (66% O), 362 (66% O), 367 (71% O), 367 (69% O), 369 (97% O), 370 (98% O), 371 (98% O), 372 (98% O), 378 (59% Nb), 378 (51% Nb), 378 (53% Nb), 378 (53% Nb), 389 (71% O), 392 (64% O), 392 (63% O), 392 (65% O), 397 (90% O), 398 (90% O), 398 (89% O), 398 (90% O), 420 (80% O), 420 (80% O), 421 (77% O), 421 (80% O), 444 (97% O), 444 (97% O), 445 (97% O), 446 (97% O), 452 (90% O), 453 (89% O), 453 (90% O), 454 (89% O), 460 (84% O), 464 (90% O), 465 (90% O), 465 (90% O), 496 (80% O), 497 (80% O), 499 (85% O), 499 (83% O), 500 (93% O), 501 (93% O), 501 (90% O), 501 (88% O), 522 (91% O), 523 (94% O), 523 (95% O), 523 (95% O), 524 (95% O), 526 (93% O), 527 (92% O), 531 (95% O), 533 (92% O), 534 (94% O), 538 (91% O), 538 (90% O), 547 (90% O), 548 (90% O), 549 (91% O), 550 (90% O), 558 (86% O), 559 (86% O), 559 (86% O), 559 (87% O), 562 (88% O), 569 (88% O), 570 (88% O), 570 (90% O), 570 (89% O), 575 (86% O), 576 (85% O), 577 (85% O), 584 (90% O), 585 (89% O), 590 (89% O), 590 (89% O), 602 (92% O), 602 (92% O), 602 (92% O), 602 (92% O), 634 (89% O), 634 (89% O), 635 (89% O), 635 (89% O), 640 (87% O), 641 (87% O), 642 (87% O), 642 (87% O), 692 (92% O), 722 (92% O), 722 (92% O), 725 (93% O), 768 (88% O), 768 (88% O), 792 (88% O), 792 (88% O), 809 (93% O), 825 (94% O), 825 (94% O), 826 (95% O), 853 (91% O), 868 (84% O), 868 (84% O), 876 (93% O), 876 (93% O), 878 (94% O), 878 (94% O), 879 (85% O), 879 (85% O), 884 (99% O), 884 (99% O), 884 (99% O), 884 (99% O), 896 (94% O), 897 (92% O), 899 (92% O), 900 (95% O), 900 (88% O), 909 (87% O), 914 (85% O). In a polar crystal these are the transverse frequencies.", "The lowest frequency is too near zero to tell whether the crystal would distort, since for such a vibration a real one under 20 cm⁻¹ can't be told from an imaginary one.", "Each element's frequency in cm⁻¹, if one of its atoms moved in every primitive cell, all in step, with the other atoms held, as a root mean square over sites and directions: K 116, Nb 305 and O 475. The root mean square of all the frequencies at Γ, with the three acoustic ones as zero, is 406 cm⁻¹."], "on_the_method": {"caveats": ["The lowest frequency is too near zero to tell whether the crystal would distort, since for such a vibration a real one under 20 cm⁻¹ can't be told from an imaginary one."]}}, "run_times": {"this_calculation": ["VASP, MS2 forces in one displaced cell for Γ phonons, 162 runs (108 atoms, 12 k-points): 71 min to 3.4 h each on 16 vCPUs, summing to 359 h."]}}